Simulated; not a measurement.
{"series": "A molecule parts over two of the surface's atoms (the etchant: HCl; the surface: GaAs(100)-(2×2), ending in As dimers with one H each; the atoms to which its halves are drawn: Ga and AsH)", "what_changes": "the proton's relay", "about": "These values are gathered from the members' own records, and the series may have further members that aren't given here. A pair of members is compared in the methods that have both. The methods disagree on it if two put it in opposite orders, each by more than any stated margin, and it's otherwise too close to tell if one is within that margin. Signs are counted likewise. A percentage is null where the mean size is within the margin. Agreement between methods doesn't show that they're right.", "quantities": [{"quantity": "the barrier from the lowest earlier minimum on the surface to the saddle, in eV", "methods_and_checks": ["Plane-wave PAW DFT on slabs in the DFT code, with no zero-point terms. A learned potential proposed the structures, r²SCAN+rVV10 converged them, and any other method is a single point on those. This sort of step hasn't been checked against measurements. Where 17 saddles from the same search were set against experiments, mostly for small molecules on silicon and metals, r²SCAN+rVV10's energy from the gas was off by 0.38 eV on average (70% of their mean size), and too low in 16. RPBE has no dispersion term, so can put a state that dispersion binds, as it does a large adsorbed molecule, far too high. The methods' agreement is therefore also counted without it."], "members": [{"member": "H₂O", "r²SCAN+rVV10": 0.85, "HSE06-D3(BJ)": 0.95, "RPBE": 1.03, "ωB97M-V": 1.01}, {"member": "none", "r²SCAN+rVV10": 0.89, "HSE06-D3(BJ)": 1.01, "rev-vdW-DF2": 0.78, "RPBE": 0.9, "ωB97M-V": 1.11}]}, {"quantity": "the largest rise on the whole way from the reactants to the products, any desorption included, in eV", "methods_and_checks": ["Plane-wave PAW DFT on slabs in the DFT code, with no zero-point terms. A learned potential proposed the structures, r²SCAN+rVV10 converged them, and any other method is a single point on those. This sort of step hasn't been checked against measurements. Where 17 saddles from the same search were set against experiments, mostly for small molecules on silicon and metals, r²SCAN+rVV10's energy from the gas was off by 0.38 eV on average (70% of their mean size), and too low in 16. RPBE has no dispersion term, so can put a state that dispersion binds, as it does a large adsorbed molecule, far too high. The methods' agreement is therefore also counted without it."], "members": [{"member": "H₂O", "r²SCAN+rVV10": 0.85, "HSE06-D3(BJ)": 0.95, "RPBE": 1.03, "ωB97M-V": 1.01}, {"member": "none", "r²SCAN+rVV10": 0.89, "HSE06-D3(BJ)": 1.01, "rev-vdW-DF2": 0.78, "RPBE": 0.97, "ωB97M-V": 1.11}]}, {"quantity": "the saddle's energy from the gas, in eV", "methods_and_checks": ["Plane-wave PAW DFT on slabs in the DFT code, with no zero-point terms. A learned potential proposed the structures, r²SCAN+rVV10 converged them, and any other method is a single point on those. This sort of step hasn't been checked against measurements. Where 17 saddles from the same search were set against experiments, mostly for small molecules on silicon and metals, r²SCAN+rVV10's energy from the gas was off by 0.38 eV on average (70% of their mean size), and too low in 16. RPBE has no dispersion term, so can put a state that dispersion binds, as it does a large adsorbed molecule, far too high. The methods' agreement is therefore also counted without it."], "members": [{"member": "H₂O", "r²SCAN+rVV10": 0.08, "HSE06-D3(BJ)": 0.16, "rev-vdW-DF2": 0.1, "RPBE": 0.97, "ωB97M-V": 0.32}, {"member": "none", "r²SCAN+rVV10": 0.56, "HSE06-D3(BJ)": 0.63, "rev-vdW-DF2": 0.5, "RPBE": 0.97, "ωB97M-V": 0.78}], "agreement": {"margin": 0.03, "all methods but RPBE": {"on_each_member's_sign": {"agree": 2, "disagree": 0}, "on_each_pair's_order": {"agree": 1, "disagree": 0}}, "all methods": {"on_each_member's_sign": {"agree": 2, "disagree": 0}, "on_each_pair's_order": {"agree": 0, "disagree": 0, "too_close_to_tell": 1}}, "HSE06-D3(BJ) against r²SCAN+rVV10": {"on_each_member's_sign": {"agree": 2, "disagree": 0}, "on_each_pair's_order": {"agree": 1, "disagree": 0}, "mean_difference": 0.075, "mean_absolute_difference_as_percent_of_the_mean_size": 23.4, "mean_absolute_difference_in_changes_between_members_as_percent_of_their_mean_size": 2.1}, "rev-vdW-DF2 against r²SCAN+rVV10": {"on_each_member's_sign": {"agree": 2, "disagree": 0}, "on_each_pair's_order": {"agree": 1, "disagree": 0}, "mean_difference": -0.02, "mean_absolute_difference_as_percent_of_the_mean_size": 12.5, "mean_absolute_difference_in_changes_between_members_as_percent_of_their_mean_size": 16.7}, "ωB97M-V against r²SCAN+rVV10": {"on_each_member's_sign": {"agree": 2, "disagree": 0}, "on_each_pair's_order": {"agree": 1, "disagree": 0}, "mean_difference": 0.23, "mean_absolute_difference_as_percent_of_the_mean_size": 71.9, "mean_absolute_difference_in_changes_between_members_as_percent_of_their_mean_size": 4.2}, "RPBE against r²SCAN+rVV10": {"on_each_member's_sign": {"agree": 2, "disagree": 0}, "on_each_pair's_order": {"agree": 0, "disagree": 0, "too_close_to_tell": 1}, "mean_difference": 0.65, "mean_absolute_difference_as_percent_of_the_mean_size": 203.1, "mean_absolute_difference_in_changes_between_members_as_percent_of_their_mean_size": 100.0}}}, {"quantity": "the adsorption energy, in eV", "methods_and_checks": ["Plane-wave PAW DFT on slabs in the DFT code, with no zero-point terms. A learned potential proposed the structures, r²SCAN+rVV10 converged them, and any other method is a single point on those. This sort of step hasn't been checked against measurements. Where 17 saddles from the same search were set against experiments, mostly for small molecules on silicon and metals, r²SCAN+rVV10's energy from the gas was off by 0.38 eV on average (70% of their mean size), and too low in 16. RPBE has no dispersion term, so can put a state that dispersion binds, as it does a large adsorbed molecule, far too high. The methods' agreement is therefore also counted without it."], "members": [{"member": "H₂O", "HSE06-D3(BJ)": -0.79, "rev-vdW-DF2": -0.67, "RPBE": -0.06, "ωB97M-V": -0.69}, {"member": "none", "r²SCAN+rVV10": -0.33, "HSE06-D3(BJ)": -0.38, "rev-vdW-DF2": -0.28, "RPBE": 0.06, "ωB97M-V": -0.32}]}, {"quantity": "the reaction energy, in eV", "methods_and_checks": ["Plane-wave PAW DFT on slabs in the DFT code, with no zero-point terms. A learned potential proposed the structures, r²SCAN+rVV10 converged them, and any other method is a single point on those. This sort of step hasn't been checked against measurements. Where 17 saddles from the same search were set against experiments, mostly for small molecules on silicon and metals, r²SCAN+rVV10's energy from the gas was off by 0.38 eV on average (70% of their mean size), and too low in 16. RPBE has no dispersion term, so can put a state that dispersion binds, as it does a large adsorbed molecule, far too high. The methods' agreement is therefore also counted without it. A relay comes back unchanged, so it can't change this energy. Any differences here only show which forms of the surface and the product each case's search found."], "members": [{"member": "H₂O", "r²SCAN+rVV10": -0.68, "HSE06-D3(BJ)": -0.57, "rev-vdW-DF2": -0.7, "RPBE": -0.37, "ωB97M-V": -0.72}, {"member": "none", "note": "Its path ends as Cl (on 2 Ga) + *AsH–H.", "r²SCAN+rVV10": -0.68, "HSE06-D3(BJ)": -0.57, "rev-vdW-DF2": -0.69, "RPBE": -0.37, "ωB97M-V": -0.71}], "agreement": {"margin": 0.03, "all methods but RPBE": {"on_each_member's_sign": {"agree": 2, "disagree": 0}, "on_each_pair's_order": {"agree": 0, "disagree": 0, "too_close_to_tell": 1}}, "all methods": {"on_each_member's_sign": {"agree": 2, "disagree": 0}, "on_each_pair's_order": {"agree": 0, "disagree": 0, "too_close_to_tell": 1}}, "HSE06-D3(BJ) against r²SCAN+rVV10": {"on_each_member's_sign": {"agree": 2, "disagree": 0}, "on_each_pair's_order": {"agree": 0, "disagree": 0, "too_close_to_tell": 1}, "mean_difference": 0.11, "mean_absolute_difference_as_percent_of_the_mean_size": 16.2, "mean_absolute_difference_in_changes_between_members_as_percent_of_their_mean_size": null}, "rev-vdW-DF2 against r²SCAN+rVV10": {"on_each_member's_sign": {"agree": 2, "disagree": 0}, "on_each_pair's_order": {"agree": 0, "disagree": 0, "too_close_to_tell": 1}, "mean_difference": -0.015, "mean_absolute_difference_as_percent_of_the_mean_size": 2.2, "mean_absolute_difference_in_changes_between_members_as_percent_of_their_mean_size": null}, "ωB97M-V against r²SCAN+rVV10": {"on_each_member's_sign": {"agree": 2, "disagree": 0}, "on_each_pair's_order": {"agree": 0, "disagree": 0, "too_close_to_tell": 1}, "mean_difference": -0.035, "mean_absolute_difference_as_percent_of_the_mean_size": 5.1, "mean_absolute_difference_in_changes_between_members_as_percent_of_their_mean_size": null}, "RPBE against r²SCAN+rVV10": {"on_each_member's_sign": {"agree": 2, "disagree": 0}, "on_each_pair's_order": {"agree": 0, "disagree": 0, "too_close_to_tell": 1}, "mean_difference": 0.31, "mean_absolute_difference_as_percent_of_the_mean_size": 45.6, "mean_absolute_difference_in_changes_between_members_as_percent_of_their_mean_size": null}}}]}